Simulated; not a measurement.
{"formula": "Ca2Sb2O6(O2)", "space_group": "P-1", "property": "Bader charges", "method": {"name": "r²SCAN, with Bader's analysis of the density", "program": "our DFT code", "known_error": "In our tests on over 100 crystals, our DFT code's and VASP's mean charges of an element differed by 0.01 e in the median, and by about 0.3 e at most, in perchlorates, where our DFT code's match a calculation with all the electrons."}, "notes": ["Sites are numbered by element in the order of the structure's list, and are given only where an element's atoms differ by 0.05 e or more.", "A Bader charge is not an oxidation state: in a salt it's usually smaller, and in an alloy it also counts how the atoms share the space.", "Our own script averages the atoms' charges, and gives any maximum of the density on a bond between two like atoms of a non-metal or metalloid to those atoms.", "The values leave out spin–orbit coupling.", "The remaining notes are on the crystal's structure and ground state.", "The gap in r²SCAN is typically 20 to 30% too narrow, by our tests."], "values": {"mean_charges_e": {"Ca": 1.64, "Sb": 3.02, "O": -1.17}, "charges_of_unlike_sites_e": {"O1": -1.33, "O2": -1.33, "O3": -1.32, "O4": -0.69}, "mean_basin_volumes_Å3": {"Ca": 12.8, "Sb": 9.3, "O": 15.7}}, "structure": {"cell": {"a": 5.225, "b": 5.551, "c": 6.236, "alpha": 74.04, "beta": 78.94, "gamma": 84.54}, "sites": [["Ca", "2i", 0.2105, 0.4212, 0.2657], ["Sb", "2i", 0.272, 0.0684, 0.8563], ["O", "2i", 0.0163, 0.1564, 0.1148], ["O", "2i", 0.169, 0.3573, 0.644], ["O", "2i", 0.4564, 0.7675, 0.0469], ["O", "2i", 0.4854, 0.0663, 0.3856]], "relaxed_in": "r²SCAN", "starting_structure": "a calculated one from the Alexandria database"}, "ground_state": {"method": "r²SCAN", "program": "our DFT code", "energy_above_hull_meV_per_atom": 119, "magnetic_order": "none"}, "run_times": {"this_property": ["Our DFT code, r²SCAN single point with Bader charges (12 atoms, 240 k-points): 10 s on 16 vCPUs (AMD EPYC)."]}}